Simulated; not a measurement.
{"formula": "DyNi12B6", "space_group": "R-3m", "property": "optical response and colour of a metal", "method": {"name": "r²SCAN", "program": "our DFT code", "known_error": "In our tests on 21 metals, its reflectance near 633 nm missed the measured one by 4 percentage points in the median, but by 19 to 28 in copper, TiN and AuAl₂, and in an earlier test by 38 in VN."}, "notes": ["The spectrum is that of independent particles, without local fields or spin–orbit coupling. The free electrons' damping isn't calculated, but taken as 0.1 eV. The transitions between bands are smeared by 0.1 eV, and their lifetimes, which would smooth peaks and dips, are left out.", "A reflectance is a flat surface's at normal incidence, and the colour is that of its mirror reflection in daylight. They and ε are means over polarisations. The film is free-standing and has that mean ε, and the sunlight is AM1.5G. The sphere is far smaller than the wavelength, and a value for a range is a mean over photon energy.", "The 4f electrons of Dy are held in the core, so every transition from or to them is missing.", "The lowest plasmon is taken as the first energy at which ε₁ rises through zero with an ε₂ under 2, or under 5 if that zero is sharp. The strongest peak of energy loss can lie far higher. Over 8 eV ε₁ often grazes zero, so the plasmon can be many eV wide, and another zero could have counted. Its energy hasn't been tested against measurement.", "The remaining notes are on the crystal's structure and ground state.", "Dy is calculated as trivalent, with its 4f electrons held in the core, so their moment and levels are left out. Its PAW file is pslibrary's, regenerated with an added f projector that was set by agreement with VASP."], "structure": {"cell": {"a": 9.413, "c": 7.306}, "sites": [["Dy", "3a", 0, 0, 0], ["Ni", "18g", 0.3695, 0, 0.5], ["Ni", "18h", 0.0888, 0.9112, 0.3646], ["B", "18h", 0.1453, 0.8547, 0.6195]], "relaxed_in": "r²SCAN", "starting_structure": "a calculated one from the Materials Project"}, "values": {"unscreened_plasma_energy_of_free_electrons_eV": 3.35, "least_unscreened_plasma_energy_over_polarisations_eV": 3.24, "polarisation_of_plasmon_and_onset": "none, as they are those of the mean ε", "lowest_plasmon_eV": 13.47, "interband_onset_eV": null, "reflectance_percent": {"450 nm": 47, "550 nm": 54, "633 nm": 58, "650 nm": 59}, "permittivity_at_633_nm": {"ε1": -5.5, "ε2": 17}, "interband_ε2": {"0.5 eV": 89, "0.75 eV": 60, "1 eV": 38, "1.25 eV": 29, "1.5 eV": 24, "2 eV": 16, "3 eV": 9.6, "5 eV": 8.6}, "plasmonic_quality_−ε1/ε2_at_633_nm": 0.32, "colour_CIELAB": {"L*": 79, "a*": 0, "b*": 7, "C*": 7}, "sunlight_absorbed_by_an_opaque_piece_percent": 40, "daylight_through_a_10_nm_film_percent": 29, "width_of_hyperbolic_range_eV": 0.0, "absorption_of_a_small_sphere_in_water_um2_per_um3": {"400 to 700 nm": 21, "700 to 1350 nm": 5.2}, "mean_interband_ε2_from_800_to_2500_nm": 44}, "ground_state": {"method": "r²SCAN", "program": "our DFT code", "energy_above_hull_meV_per_atom": 0, "magnetic_order_without_4f_moments": "none"}, "notes_on_the_results": {"notes": ["The free electrons' plasma energy is 3.35 eV (3.2 across c and 3.6 along c). The mean ε₁ first rises through zero at 3.26 eV, but with an ε₂ of 8.5 that is too damped to count as a plasmon. The lowest zero that is sharp, or has little loss, is the plasmon at 13.47 eV.", "The mean ε₂ of the transitions between bands is already over 1 at 0.3 eV, the lowest energy that is looked at, so no onset is given. A clear window, in which it stays under 1 just above the plasmon, is looked for only where the plasmon lies under 5 eV.", "The absorption of a small sphere of it in water has no strong, clear peak between 0.5 and 5 eV, but rises to 49 μm² per μm³ by 5 eV. The sphere's plasmon needs ε₁ near −3.5 and a small ε₂.", "From 3.05 eV to 3.43 eV, ε₁ is negative for one polarisation and positive for another, and that is the widest of several such stretches. But to count as hyperbolic it has to be larger in size than ε₂ in both, and no such range is 0.05 eV wide. Within that stretch it comes nearest at 3.20 eV, where ε is −1.1 + 9.0i across c and 1.1 + 8.3i along c."]}, "run_times": {"this_property": ["Our DFT code, r²SCAN single point with independent-particle optics (19 atoms, 350 k-points, 254 bands, k·p interpolation between the k-points): 4.4 min on 4 vCPUs (AMD EPYC)."]}}